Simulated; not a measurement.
{"formula": "La4O3N2", "space_group": "C2/m", "property": "Bader charges", "method": {"name": "r²SCAN, with Bader's analysis of the density", "program": "our DFT code", "known_error": "In our tests on over 100 crystals, our DFT code's and VASP's mean charges of an element differed by 0.01 e in the median, and by about 0.3 e at most, in perchlorates, where our DFT code's match a calculation with all the electrons."}, "notes": ["Sites are numbered by element in the order of the structure's list, and are given only where an element's atoms differ by 0.05 e or more.", "A Bader charge is not an oxidation state: in a salt it's usually smaller, and in an alloy it also counts how the atoms share the space.", "Our own script averages the atoms' charges, and gives any maximum of the density on a bond between two like atoms of a non-metal or metalloid to those atoms.", "The remaining notes are on the crystal's structure and ground state.", "The gap in r²SCAN is typically 20 to 30% too narrow, by our tests."], "values": {"mean_charges_e": {"La": 1.93, "O": -1.43, "N": -1.72}, "charges_of_unlike_sites_e": {"La1": 1.87, "La2": 2.0}, "mean_basin_volumes_Å3": {"La": 21.1, "O": 16.8, "N": 19.5}}, "structure": {"cell": {"a": 12.205, "b": 3.696, "c": 9.392, "beta": 124.7}, "sites": [["La", "4i", 0.2506, 0, 0.336], ["La", "4i", 0.4189, 0, 0.1158], ["O", "2a", 0, 0, 0], ["O", "4i", 0.1888, 0, 0.83], ["N", "4i", 0.3603, 0, 0.6423]], "relaxed_in": "r²SCAN", "starting_structure": "a calculated one from the Alexandria database"}, "ground_state": {"method": "r²SCAN", "program": "our DFT code", "energy_above_hull_meV_per_atom": 97, "magnetic_order": "none"}, "run_times": {"this_property": ["Our DFT code, r²SCAN single point with Bader charges (9 atoms, 200 k-points): 16 s on 4 vCPUs (AMD EPYC)."]}}